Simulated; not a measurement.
{"formula": "LaCoN3", "space_group": "C2/m", "property": "electric field gradients and quadrupole couplings", "method": {"name": "r²SCAN", "program": "dft", "known_error": "In our tests on 74 crystals, 83 quadrupole couplings of various elements lay typically 10% from the measured ones, and within 25% four times in five, though small ones can be far off."}, "notes": ["The gradients are for atoms at rest. Vzz is the tensor's principal value of largest size. A coupling is the size of eQVzz/h, for the isotope's tabulated quadrupole moment Q (Stone, IAEA, INDC(NDS)-0833, 2021). A site's number counts its element's sites in the structure's order.", "The remaining notes are on the crystal's structure and ground state.", "r²SCAN puts the magnetic metals Cr, Fe and Co too low in energy beside many of their compounds, so this crystal's energy above the hull may be too high."], "structure": {"cell": {"a": 10.707, "b": 4.047, "c": 7.445, "beta": 103.04}, "sites": [["La", "4i", 0.1645, 0, 0.2996], ["Co", "4i", 0.4587, 0, 0.3457], ["N", "4i", 0.3506, 0, 0.9617], ["N", "4i", 0.3669, 0, 0.5266], ["N", "4i", 0.3943, 0, 0.1207]], "relaxed_in": "r²SCAN", "starting_structure": "a calculated one from the Materials Project"}, "values": {"sites": {"La": {"Vzz_1e21_V_per_m2": -10.3, "asymmetry": 0.41, "isotope": "139La", "quadrupole_coupling_size_MHz": 51.4, "highest_NQR_line_MHz": 10.8}, "Co": {"Vzz_1e21_V_per_m2": 2.9, "asymmetry": 0.02, "Vzz_axis": "along c", "isotope": "59Co", "quadrupole_coupling_size_MHz": 29.5, "highest_NQR_line_MHz": 6.31}, "N1": {"Vzz_1e21_V_per_m2": 1.42, "asymmetry": 0.76, "isotope": "14N", "quadrupole_coupling_size_MHz": 0.702, "highest_NQR_line_MHz": 0.66}, "N2": {"Vzz_1e21_V_per_m2": 2.71, "asymmetry": 0.77, "isotope": "14N", "quadrupole_coupling_size_MHz": 1.34, "highest_NQR_line_MHz": 1.26}, "N3": {"Vzz_1e21_V_per_m2": -4.66, "asymmetry": 0.32, "isotope": "14N", "quadrupole_coupling_size_MHz": 2.3, "highest_NQR_line_MHz": 1.91}}}, "ground_state": {"method": "r²SCAN", "program": "dft", "energy_above_hull_meV_per_atom": 36, "magnetic_order": "none"}, "notes_on_the_results": {"notes": ["By Löwdin's projections, Co's d orbitals hold 7.77 electrons, and dxy + dx²−y² − (dxz + dyz)/2 − dz² is +0.54, with z along the axis of Vzz. These counts move charge from anions to cations, so they compare only between sites with like neighbours, and to about 0.03 electron. A positive imbalance makes Vzz more positive, but uneven p orbitals, which aren't counted, often outweigh it.", "The remaining notes are on the crystal's structure and ground state.", "At its size, the gap in r²SCAN is typically 20 to 40% too narrow, by our tests, and can be under half the real one."]}, "run_times": {"this_property": ["r²SCAN single point with electric field gradients (10 atoms, 240 k-points): 15 s on 4 vCPUs (AMD EPYC).", "r²SCAN single point (10 atoms, 240 k-points): 18 s on 4 vCPUs (AMD EPYC).", "Together these used 2.2 vCPU-minutes."]}}